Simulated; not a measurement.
{"formula": "Cs4NiP2S8", "space_group": "P-1", "property": "band gap", "method": {"name": "HSE06, without phonons or spin–orbit coupling, but for the values that name the coupling", "program": "dft", "known_error": "In our tests on eight compounds of Cr, Fe, Co or Ni without moments, HSE06's gap was always wider than the measured one, by 0.5 to 2.3 eV, about as much as it lay above plain r²SCAN's."}, "notes": ["Coordinates of k are in the reciprocal axes of the conventional cell."], "structure": {"cell": {"a": 6.963, "b": 7.176, "c": 9.4, "alpha": 87.2, "beta": 72.22, "gamma": 83.56}, "sites": [["Cs", "2i", 0.2924, 0.2994, 0.1289], ["Cs", "2i", 0.2989, 0.7534, 0.4724], ["Ni", "1a", 0, 0, 0], ["P", "2i", 0.1512, 0.2529, 0.7368], ["S", "2i", 0.1408, 0.8071, 0.1386], ["S", "2i", 0.2018, 0.2469, 0.5145], ["S", "2i", 0.2273, 0.491, 0.7987], ["S", "2i", 0.2875, 0.015, 0.8194]], "relaxed_in": "r²SCAN+rVV10", "starting_structure": "a guess, made by putting other elements into another crystal's structure, and relaxing or resizing it with learned potentials"}, "values": {"band_gap_eV": 3.11, "gap_type": "indirect", "valence_top_at": "Γ", "conduction_bottom_at": "zone-boundary point k = (0, 0, 0.5)", "least_direct_gap_eV": 3.19, "least_direct_gap_at": "zone-boundary point k = (0, 0, 0.5)", "band_gap_with_spin_orbit_eV": 3.1}, "ground_state": {"method": "r²SCAN+rVV10", "program": "dft", "energy_above_hull_meV_per_atom": 0, "band_gap_eV": 1.58, "magnetic_order": "none"}, "notes_on_the_results": {"notes": ["The gap with spin–orbit coupling is HSE06's, less the 0.01 eV that the coupling takes from the gap in r²SCAN on this structure."]}, "run_times": {"this_property": ["HSE06 single point with band energies (15 atoms, 24 k-points, bands at 5 k-points): 27 s on 32 vCPUs (Intel Xeon).", "r²SCAN single point (15 atoms, 24 k-points): 27 s on 4 vCPUs (Intel Xeon).", "r²SCAN single point (15 atoms, 112 k-points): 29 s on 16 vCPUs (Intel Xeon).", "r²SCAN single point with band energies, 2 runs (15 atoms, 24 k-points): 12 s (bands at 104 k-points) and 16 s (bands at 68 k-points) on 16 vCPUs (Intel Xeon).", "r²SCAN+SOC single point with band energies (15 atoms, 24 k-points, with a search for the band edges over many further k-points): 30 s on 16 vCPUs (Intel Xeon).", "Together these used 39 vCPU-minutes.", "Of these, the runs added for a study of the band edges with spin–orbit coupling (methods run: r²SCAN, r²SCAN+SOC) used 25 vCPU-minutes.", "A calculation may also rest on runs that weren't added for it."]}}